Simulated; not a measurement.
{"material": "amorphous Si₆₈B₃₂ oxide", "family": "silicate glasses and oxynitrides", "design": {"base": "Si", "second": "B", "second_percent": 32, "third": null, "third_percent": 0, "fourth": null, "fourth_percent": 0, "nitrogen": 0}, "nominal_atomic_percent": {"B": 11.27, "O": 64.79, "Si": 23.94}, "method": "One cell of this glass, which learned potentials quenched from the melt and DFT then relaxed. One cell's values scatter about the glass's. Springs kept the hot anions from pairing. So fast a quench leaves more disorder than a real glass has, and the composition may really crystallise or unmix. VASP then calculated the cells in r²SCAN+rVV10 at one k-point, without spin. A cell counts as relaxed if no force is over 0.15 eV/Å. A learned potential proposes how the ions follow a strain or a field, and directions in which it slides are pinned. That can leave one cell's modulus a fifth too high. The moduli are Voigt's averages, an upper bound. Neighbours are counted within 1.32 times the cation's usual distance to its three nearest anions, and their means are over the cations. The mean bond length averages each kind of bond's median. The formation energy is from the elements' crystals and molecules, whose runs had their own cutoff and k-meshes, with no correction. The electrons' responses are plain r²SCAN's. The spectrum is of independent electrons on a finer mesh, with the empty bands raised by HSE06's shift. Tauc's line is fitted where α is 30,000 to 200,000 per cm, and no gap is given where it ends well below the cells' lowest transitions. The index is at 633 nm, from ε∞ in a finite field, with that spectrum's dispersion.", "check_against_measurements": {"summary": "Against measurements on dense films and bulk glasses of oxides and oxynitrides, this method's mean error, and its root-mean-square error in a change, were: density 1% low and 5% (45 cases); Young's modulus 18% low and 21% (29 cases); index 1% high and 3% (34 cases); dielectric constant κ 3% low and 37% (76 cases); Tauc gap 13% low and 23% (31 cases, and 1 with no value). Over amorphous materials of all sorts, they were 1% high and 2% for 50 bond lengths, and 1% high and 13% for 53 coordination numbers. No formation energy or thermal conductivity was compared.", "properties": {"density": {"bar": "met", "least_change_taken_as_resolved": "12%"}, "Young's modulus": {"bar": "missed, with an error in a change of 21% (23% among films), against a bar of 11% and 64% for predicting no change", "least_change_taken_as_resolved": "26%"}, "refractive index": {"bar": "missed, with an error in a change of 4.1% among films, against a bar of 3.5% and 19% for predicting no change", "least_change_taken_as_resolved": "7%"}, "dielectric constant κ": {"bar": "missed, with an error in a change of 37% (45% among films), against a bar of 15% and 90% for predicting no change", "least_change_taken_as_resolved": "57%"}, "Tauc gap": {"bar": "missed, with an error in a change of 23%, against a bar of 9% and 39% for predicting no change", "least_change_taken_as_resolved": "26%"}, "mean bond length": {"bar": "missed, with an error in a change of 2.7% among films, against a bar of 2% and 22% for predicting no change", "least_change_taken_as_resolved": "4%"}, "mean coordination number": {"bar": "missed, with an error in a change of 13% (15% among films), against a bar of 10% and 69% for predicting no change", "least_change_taken_as_resolved": "17%"}}}, "atoms_in_the_cell": {"B": 12, "O": 66, "Si": 24}, "density_g_per_cm3": 2.186, "youngs_modulus_gpa": 54.883, "mean_coordination": 3.667, "mean_bond_length_angstrom": 1.55, "formation_energy_ev_per_atom": -2.852, "static_dielectric_constant": 3.69, "refractive_index": 1.474, "tauc_gap_ev": 8.464, "bulk_modulus_gpa": 39.213, "shear_modulus_gpa": 21.663, "electronic_dielectric_constant": 2.151, "hse06_gap_between_levels_at_gamma_ev": 7.379, "failures": [], "structure_from_the_learned_potential": {"cubic_cell_side_angstrom": 11.204, "positions_angstrom": {"B": [[6.461, 4.098, 5.677], [9.796, 4.197, 7.327], [10.886, 10.919, 9.902], [0.947, 1.739, 9.767], [3.969, 4.081, 1.721], [10.634, 10.551, 3.122], [6.033, 5.285, 8.826], [9.342, 4.427, 2.475], [9.321, 9.154, 10.406], [6.886, 3.174, 7.751], [8.938, 2.679, 9.04], [0.598, 5.148, 3.168]], "O": [[4.305, 1.5, 4.659], [5.379, 3.908, 4.907], [9.275, 2.4, 10.339], [9.894, 3.132, 8.167], [4.774, 0.873, 10.281], [8.887, 8.993, 9.131], [10.804, 7.48, 1.154], [8.029, 10.87, 7.524], [9.93, 9.71, 2.324], [6.972, 5.348, 5.754], [8.306, 7.43, 6.382], [10.01, 9.326, 6.725], [6.641, 6.334, 8.186], [3.783, 8.375, 7.089], [0.981, 1.801, 8.415], [2.045, 0.766, 3.645], [1.727, 8.374, 5.543], [5.53, 5.45, 10.08], [6.11, 6.658, 3.231], [5.417, 0.311, 1.543], [1.365, 2.769, 10.543], [8.663, 8.598, 0.239], [5.882, 9.403, 8.187], [10.392, 11.08, 8.638], [6.247, 10.398, 5.702], [7.648, 2.503, 8.657], [7.141, 3.688, 0.021], [10.732, 0.662, 2.799], [8.375, 9.343, 4.651], [8.132, 4.926, 2.913], [2.995, 4.004, 0.785], [5.655, 0.75, 7.757], [10.469, 4.877, 3.075], [3.512, 2.068, 8.242], [3.029, 1.385, 0.942], [10.45, 9.901, 10.697], [0.1, 10.104, 4.24], [7.13, 6.18, 0.839], [4.085, 8.292, 9.916], [6.159, 2.384, 2.956], [1.04, 2.637, 2.044], [10.606, 4.372, 6.254], [2.247, 0.903, 6.273], [3.566, 10.552, 8.567], [0.566, 0.593, 10.419], [3.5, 10.104, 0.448], [0.267, 2.48, 4.593], [4.49, 7.966, 1.587], [2.172, 7.743, 0.504], [10.496, 7.7, 4.769], [4.048, 7.799, 4.376], [7.045, 3.057, 6.401], [5.937, 4.058, 8.22], [1.222, 4.889, 4.364], [7.806, 1.401, 1.132], [5.14, 4.686, 1.428], [8.54, 7.504, 2.578], [8.855, 5.145, 7.64], [1.864, 3.457, 6.518], [1.316, 8.214, 2.98], [1.297, 5.77, 2.166], [3.517, 10.221, 5.068], [3.768, 3.459, 2.929], [9.395, 3.496, 1.486], [5.978, 9.234, 3.366], [7.357, 0.148, 3.4]], "Si": [[3.023, 0.537, 4.908], [7.46, 6.317, 2.422], [2.067, 2.676, 0.792], [4.182, 0.36, 0.504], [4.357, 0.777, 8.724], [6.462, 10.633, 7.284], [1.125, 7.297, 1.656], [6.211, 4.987, 0.26], [2.149, 2.095, 7.357], [3.319, 8.682, 5.546], [9.29, 8.419, 5.592], [9.334, 10.056, 7.981], [0.684, 3.798, 5.445], [9.505, 8.342, 1.603], [0.625, 8.57, 4.396], [0.728, 1.641, 3.285], [4.302, 9.083, 8.48], [8.385, 2.75, 0.456], [6.983, 10.069, 4.297], [7.712, 6.082, 6.982], [5.091, 7.913, 3.122], [6.687, 1.039, 2.238], [3.605, 8.499, 0.299], [4.896, 2.784, 3.877]]}}, "structure_relaxed_by_dft": {"cubic_cell_side_angstrom": 11.221, "positions_angstrom": {"B": [[6.462, 4.081, 5.691], [9.844, 4.238, 7.356], [10.886, 10.928, 9.92], [0.949, 1.725, 9.777], [3.973, 4.081, 1.714], [10.638, 10.574, 3.123], [6.079, 5.277, 8.849], [9.362, 4.44, 2.5], [9.32, 9.158, 10.417], [6.946, 3.132, 7.759], [9.01, 2.684, 9.068], [0.61, 5.16, 3.175]], "O": [[4.318, 1.487, 4.634], [5.363, 3.908, 4.934], [9.312, 2.396, 10.378], [9.972, 3.209, 8.243], [4.787, 0.876, 10.298], [8.874, 9.016, 9.141], [10.813, 7.502, 1.169], [8.026, 10.874, 7.501], [9.926, 9.735, 2.328], [6.989, 5.328, 5.773], [8.299, 7.446, 6.375], [10.02, 9.334, 6.747], [6.653, 6.337, 8.189], [3.78, 8.41, 7.093], [1.0, 1.771, 8.422], [2.037, 0.774, 3.639], [1.719, 8.391, 5.55], [5.563, 5.451, 10.1], [6.109, 6.654, 3.236], [5.41, 0.358, 1.56], [1.347, 2.766, 10.553], [8.665, 8.609, 0.243], [5.878, 9.429, 8.199], [10.356, 11.118, 8.669], [6.219, 10.403, 5.702], [7.748, 2.451, 8.625], [7.179, 3.689, 0.011], [10.736, 0.674, 2.807], [8.376, 9.371, 4.668], [8.157, 4.949, 2.947], [2.986, 4.013, 0.785], [5.665, 0.761, 7.765], [10.501, 4.889, 3.074], [3.521, 2.081, 8.258], [3.016, 1.391, 0.918], [10.462, 9.893, 10.704], [0.086, 10.124, 4.244], [7.152, 6.17, 0.854], [4.077, 8.322, 9.929], [6.19, 2.414, 2.973], [1.036, 2.652, 2.044], [10.632, 4.379, 6.259], [2.276, 0.909, 6.272], [3.572, 10.585, 8.577], [0.567, 0.575, 10.431], [3.527, 10.125, 0.465], [0.266, 2.491, 4.595], [4.495, 7.97, 1.587], [2.17, 7.779, 0.515], [10.498, 7.722, 4.776], [4.049, 7.807, 4.381], [7.038, 3.026, 6.401], [6.037, 4.031, 8.278], [1.236, 4.892, 4.37], [7.82, 1.4, 1.144], [5.151, 4.672, 1.412], [8.542, 7.524, 2.589], [8.884, 5.173, 7.637], [1.865, 3.454, 6.529], [1.305, 8.234, 2.989], [1.305, 5.793, 2.171], [3.503, 10.23, 5.043], [3.779, 3.46, 2.926], [9.398, 3.496, 1.518], [5.991, 9.23, 3.364], [7.344, 0.15, 3.415]], "Si": [[3.028, 0.537, 4.894], [7.471, 6.325, 2.439], [2.055, 2.686, 0.784], [4.186, 0.375, 0.507], [4.369, 0.791, 8.739], [6.455, 10.652, 7.28], [1.121, 7.32, 1.663], [6.235, 4.979, 0.263], [2.162, 2.091, 7.364], [3.313, 8.697, 5.545], [9.292, 8.44, 5.602], [9.327, 10.078, 7.989], [0.691, 3.805, 5.454], [9.509, 8.362, 1.611], [0.613, 8.59, 4.404], [0.72, 1.652, 3.283], [4.297, 9.108, 8.49], [8.413, 2.745, 0.47], [6.976, 10.081, 4.304], [7.726, 6.092, 6.985], [5.092, 7.913, 3.124], [6.696, 1.058, 2.253], [3.611, 8.519, 0.301], [4.906, 2.792, 3.881]]}}, "run_times": ["melt and quench on the learned potential PET-MAD-S 1.6, 6 runs (97 to 102 atoms): 2,838 to 7,536 s each on 4 vCPUs (AMD EPYC, Intel Xeon).", "r²SCAN+rVV10 relaxation in VASP, 6 runs (97 to 102 atoms): 224 to 1,117 s each on 16 vCPUs (AMD EPYC, Intel Xeon).", "r²SCAN response to a field in VASP, 4 runs (97 to 102 atoms): 716 to 1,279 s each on 16 vCPUs (AMD EPYC, Intel Xeon).", "r²SCAN+rVV10 force constants in VASP, 4 runs (97 to 102 atoms): 377 to 779 s each on 16 vCPUs (AMD EPYC, Intel Xeon).", "r²SCAN+rVV10 elastic constants in VASP, 6 runs (97 to 102 atoms): 709 to 1,104 s each on 16 vCPUs (AMD EPYC, Intel Xeon).", "HSE06 levels in VASP, 4 runs (97 to 102 atoms): 144 to 156 s each on 16 vCPUs (AMD EPYC, Intel Xeon).", "r²SCAN optical spectrum in VASP, 4 runs (97 to 102 atoms): 311 to 654 s each on 16 vCPUs (AMD EPYC, Intel Xeon).", "r²SCAN response to a field in VASP (again, by damped steps, as the Born charges had missed their sum rule) (102 atoms): 1,024 s on 16 vCPUs (Intel Xeon)."]}